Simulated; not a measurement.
{"step": "Ru(Me-amd)2(CO)2* + H* → Ru(Me-amd)(CO)2* + HMe-amd*", "abbreviations": {"HMe-amd": "N,N'-dimethylacetamidine, C4H10N2", "Me-amd": "N,N'-dimethylacetamidinate, C4H9N2"}, "face": "RuAl(110)", "about": "Part of a network of reactions for the thermal atomic layer deposition of RuAl on itself. The slab was cut from the crystal at rev-vdW-DF2's lattice (a = 2.993 Å), and is 6.3 Å thick, with its lowest 50% of atoms held and Al and Ru outermost. In rev-vdW-DF2 its surface energy is 42% above that of the lowest face that was tried, (100), at chemical potentials midway between those of the film's equilibria with its two neighbouring solids. In rev-vdW-DF2's tests of this slab with Cl, CO and an adatom, a finer k-mesh than the energies' moved an energy of adsorption by up to 0.007 eV (0.4%), a wider cell (where the site was the same) by 0.01 eV (0.6%), and more held layers by 0.05 eV (2.7%), where the percentages are of those energies' mean size. The clean slab has no moment in rev-vdW-DF2, but r²SCAN+rVV10 has a magnetic state that is 1 meV an atom lower, which isn't used.", "method": "Plane-wave PAW DFT in our DFT code. rev-vdW-DF2 made the structures and vibrations, from starts that learned potentials proposed, and r²SCAN+rVV10, optB88-vdW and RPBE are single points on those structures. optB88-vdW is close kin to rev-vdW-DF2, so their agreement shows little, and RPBE has no dispersion, so it binds large fragments too weakly. A star marks what is adsorbed. Each fragment is alone in its cell on a clean face, where a film that grows is crowded and rough. Energies are electronic, with no zero-point energy unless they say so. The slab is Al56Ru56, with its lowest 56 atoms held, in a cell of 1.77 nm² by 25 Å, with a dipole correction. Its k-mesh is 2×2 shifted for structures and 3×3 shifted for energies, which are extrapolated from a Gaussian smearing of 0.2 eV. Each energy had a search for lower electronic states. rev-vdW-DF2's also tested for a magnet, and the other methods have spin only where it found one. Wavenumbers are with the slab held still, so by the reduced mass the stretch of a bond to one of its atoms is too low, by up to about half where that atom is much the lighter. Reactants and products are each at their lowest found, and apart, from runs that aren't among those timed here. For a metal complex that any cycle doses, a whole silane, H2, O2, O3 and N2O, that is only among the forms in which it lands from the gas. Atoms count as bonded within 1.22 times the sum of their covalent radii plus 0.1 Å, and hollows of different stacking aren't told apart.", "search": "The learned potential PET-MAD began 64 scans, and refined the lowest, which it also tried at 24 other places. Another learned potential climbed from 32 copies of the lowest tops. DFT tried 4 of the lowest paths, and a lower one may exist. Moves between sites and conformers are taken to be faster than the step. One calculator jumped between all these structures, which is the likely cause of any warning on its trajectory's energy.", "known_errors": ["Against 15 barriers of small molecules on Ru, Rh, Ir and NiAl, derived from measurements (three are those of functionals that match molecular beams, one of them RPBE), the mean absolute error was 0.41 eV (46% of the mean size) in rev-vdW-DF2, 0.50 (55%) in r²SCAN+rVV10, 0.35 (39%) in optB88-vdW and 0.16 (18%) in RPBE. On average rev-vdW-DF2 put the 7 from the gas 0.56 eV (77%) too low, the 5 splittings on the surface 0.29 eV (31%) too low and the 3 recombinations 0.28 eV (22%) too high. In rev-vdW-DF2, 29 differences between them of over 0.2 eV (0.87 on average) were 58% off, and 86% had the right sign. So rev-vdW-DF2 missed our pass mark (0.2 eV and 25%, with differences under 50% off and 85% right in sign). RPBE met it. Trends between faces are barely tested. No measured case had a halogen, a precursor or a large ligand, or was on Mo or a silicide.", "In all 26 whole reactions that were checked against tabulated enthalpies (of metal halides, carbonyls and RuO₄), all four methods put the way from the gaseous precursor to the film too far uphill, by a mean 1.6 to 1.9 eV a molecule (47% to 57% of the mean size). Their spread doesn't show this error, and how it's shared among the steps is unknown.", "A random 162 steps were searched again on PET-MAD alone, about three times as hard and from another seed. In rev-vdW-DF2 its top was over 0.1 eV lower (about 14% of a typical barrier) in 24, and that much higher in 11. Only 10 of the lower ones were converged saddles that lead to the products, and those were at most 0.5 eV lower.", "As a test of the program alone, VASP made r²SCAN+rVV10 single points on the same structures for 1099 steps of smaller fragments without spin. Its barriers differed from our DFT code's by a mean 0.004 eV (0.6% of their mean size), and by at most 0.03."], "outcome": "On the lowest proposed path DFT couldn't converge this step's saddle, so the barrier is only an estimate, which may be too high or too low. The top is no stationary point: DFT relaxed it with its reacting coordinates held where PET-MAD's path was highest, and with springs on any other bond within the adsorbate that was about to part. ", "reaction_energy_eV": {"rev-vdW-DF2": -0.32, "r²SCAN+rVV10": -0.21, "optB88-vdW": -0.33, "RPBE": -0.76, "range": "0.55 eV, 136% of their mean size (0.12 eV without RPBE)", "signs": "agree"}, "in_rev-vdW-DF2": {"apart": {"Ru(Me-amd)2(CO)2*": "Ru to 2 Al and 2 Ru; N to 1 Ru (×3); N to 1 Al; C to 1 Ru; C to 1 Al and 2 Ru; O to 1 Ru", "H*": "H to 2 Ru", "Ru(Me-amd)(CO)2*": "Ru to 1 Al and 3 Ru; N to 1 Ru (×2); C to 1 Ru (×3)", "HMe-amd*": "N to 1 Al and 1 Ru; C to 1 Ru; N to 1 Ru"}, "at_the_top": {"bonds_to_the_slab_Å": {"Ru1–Al(s)": [2.57, 2.59], "Ru1–Ru(s)": [2.85, 2.87], "N6–Ru(s)": [2.16], "N12–Al(s)": [1.97], "N21–Ru(s)": [2.11], "C22–Ru(s)": [2.14], "N27–Al(s)": [2.12], "N27–Ru(s)": [2.23], "C34–Ru(s)": [1.98], "H36–Ru(s)": [1.65]}, "own_bonds_Å": {"C2–N6": 1.47, "N6–C7": 1.35, "C7–C8": 1.51, "C7–N12": 1.33, "N12–C13": 1.46, "Ru1–N21": 2.12, "C17–N21": 1.46, "N21–C22": 1.45, "C22–C23": 1.51, "Ru1–N27": 2.29, "C22–N27": 1.43, "N27–C28": 1.48, "Ru1–C32": 1.83, "C32–O33": 1.17, "Ru1–C34": 2.11, "C34–O35": 1.19}, "bader_charge_e": -2.0, "bader_charges_e": {"Ru1": 0.14, "C2": 0.32, "N6": -1.06, "C7": 1.01, "C8": 0.03, "N12": -1.33, "C13": 0.32, "C17": 0.33, "N21": -0.98, "C22": 0.53, "C23": 0.02, "N27": -1.22, "C28": 0.28, "C32": 0.81, "O33": -1.14, "C34": 0.68, "O35": -1.11}, "work_function_eV": {"clean": 4.91, "with_it": 4.06}, "d_band_centre_of_the_bonded_atoms_when_clean_eV": -0.83, "largest_move_of_a_slab_atom_Å": 0.22, "wavenumbers_cm-1": "913i 45 53 70 84 90 102 106 121 137 142 151 164 168 173 184 192 193 211 227 233 234 252 261 266 270 298 302 306 322 332 341 361 379 386 387 433 444 449 497 503 525 542 550 571 580 616 727 803 861 954 999 1004 1006 1020 1066 1067 1076 1078 1081 1082 1097 1115 1120 1141 1185 1235 1345 1347 1352 1357 1373 1377 1385 1386 1404 1409 1415 1417 1420 1427 1433 1436 1442 1444 1460 1491 1722 1785 1883 2684 2833 2888 2893 2896 2931 2936 2953 2954 2971 2980 2993 3008 3018 3023 3042 3083 3093"}}, "notes": ["Whatever has over nine atoms other than H is in a wider cell than the rest. Each energy is taken against its own cell's clean slab.", "Another path has a saddle in rev-vdW-DF2, at +0.79 eV from this top."], "run_times": ["a search for a fragment's poses with the learned potential PET-MAD (147 atoms): 2,338 s on 16 vCPUs (Intel Xeon).", "a search for a step's saddles with the learned potential PET-MAD (148 atoms): 10,225 s on 16 vCPUs (Intel Xeon).", "rev-vdW-DF2 search for a saddle and its ends in our DFT code, with the learned potential PET-MAD choosing the steps, 2 runs (148 atoms): 1,056 to 10,222 s each on 16 vCPUs (AMD EPYC).", "rev-vdW-DF2 relaxation of a slab in our DFT code (112 atoms): 59 s on 16 vCPUs (Intel Xeon).", "rev-vdW-DF2 single point on a slab in our DFT code, with a search for lower electronic states, 3 runs (112 to 148 atoms): 43 to 1,091 s each on 16 vCPUs (AMD EPYC, Intel Xeon).", "r²SCAN+rVV10 single point on a slab in our DFT code, with a search for lower electronic states, 2 runs (112 to 148 atoms): 177 to 230 s each on 16 vCPUs (AMD EPYC).", "optB88-vdW single point on a slab in our DFT code, with a search for lower electronic states, 2 runs (112 to 148 atoms): 243 to 302 s each on 16 vCPUs (Intel Xeon).", "RPBE single point on a slab in our DFT code, with a search for lower electronic states, 2 runs (112 to 148 atoms): 69 to 132 s each on 16 vCPUs (AMD EPYC, Intel Xeon).", "searches for saddles and their ends with a learned potential, and not DFT (148 atoms): 17 s on one shared H100.", "rev-vdW-DF2 force constants of an adsorbate by finite differences in our DFT code, 6 runs (148 atoms): 1,095 to 4,913 s each on 16 vCPUs (AMD EPYC, Intel Xeon)."]}